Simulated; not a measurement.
{"formula": "Pt", "space_group": "Fm-3m", "property": "sound speeds, the Debye temperature, and rough estimates of the thermal conductivity", "method": {"name": "Christoffel's equation for sound, starting from the crystal as relaxed in revPBE", "program": "dft", "run_in": "revPBE", "by_quantity": ["Debye temperature, longitudinal speed of sound, transverse speed of sound: revPBE, from the elastic constants"], "in_general": "The elastic constants, from strained cells in the ground state's own method, give the speeds and the Debye temperature. Cahill's model gives the conductivity of a glass, and Slack's formula a rough one for the crystal, with no scattering calculated and the anharmonicity guessed from Poisson's ratio. In our test on 51 measured crystals, with r²SCAN's elastic constants, Slack's was typically off by a factor of 2.6, either way. The ground state's own program gives the stresses. Our own scripts fit the elastic constants to them, and apply the published formulas."}, "values": {"longitudinal_sound_speed_of_a_polycrystal_in_km/s": 3.83, "shear_sound_speed_of_a_polycrystal_in_km/s": 1.54, "Debye_mean_of_the_sound_speeds_in_km/s": 1.74, "highest_sound_speed_in_any_direction_in_km/s": 3.88, "lowest_sound_speed_in_any_direction_in_km/s": 1.41, "acoustic_impedance_of_a_polycrystal_in_MRayl": 78.3, "Debye_temperature_from_the_elastic_constants_in_K": 206, "least_lattice_thermal_conductivity_at_300_K_by_Cahill's_model_in_W/(m_K)": 0.57, "lattice_thermal_conductivity_at_300_K_by_Slack's_formula_in_W/(m_K)": null}, "structure": {"cell": {"a": 3.986}, "sites": [["Pt", "4a", 0, 0, 0]], "relaxed_in": "revPBE", "starting_structure": "a measured one from the Crystallography Open Database"}, "notes_on_the_results": {"notes": ["Sound, from the elastic constants by the DFT code's revPBE: in a polycrystal 3.83 km/s lengthwise and 1.54 in shear, from a bulk modulus of 236 GPa, a shear modulus of 48.3 GPa and a density of 20.46 g/cm³. Its acoustic impedance is 78.3 MRayl.", "The three waves' speeds in km/s are 3.77, 1.62 and 1.62 along a. Over all directions they range from 1.41 to 3.88.", "Debye temperature: 206 K, from a mean speed of 1.74 km/s, which is over the single crystal's directions and weights the slowest waves most.", "Cahill's model gives 0.57 W/(m K) at 300 K for the conductivity that its lattice would have as a glass, which is roughly the least that it could have.", "In revPBE it is a metal, whose electrons carry and scatter heat, so Slack's estimate is left out."]}, "run_times": {"this_calculation": ["revPBE relaxation in a fixed cell for the elastic constants, 2 runs (1 atom, 29×29×29 k-mesh, 1 step): 6 s each on 4 vCPUs (AMD EPYC)."]}}